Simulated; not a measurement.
{"material": "amorphous SiO₂/largely crystalline HfO₂ with an oxide layer of 75% Ce and 25% V", "family": "dipole layers between amorphous silica and largely crystalline hafnia", "design": {"dopant": "V", "codopant": "Ce", "share": 75}, "added_cations_1e14_per_cm2": {"Ce": 5.44, "V": 1.81}, "method": "Learned potentials made this structure. NEP89 quenched the two films, and PET-MAD relaxed them, and then, with every mass set to 25 u, melted the middle of the stack at 5000 K, held it at 3200 K for 4.5 ps, cooled it to 1400 K in 9 ps and then to 100 K, and relaxed it. r²SCAN at 500 eV (PAW, Γ point, dipole correction) then relaxed it for up to 12 steps, towards 0.12 eV/Å. Atoms tagged 0 stayed where the potentials put them, and those tagged 2 moved as one body. The undoped stacks' and crystalline oxides' values were calculated beforehand in the DFT code, with the same PAW files. A threshold shift is the vacuum step of a blank, which is the same stack with a layer of HfO₂, less this stack's.", "check_against_measurements": "This method missed its check: for six elements, differences between mean shifts were 0.32 V off, where 0.25 was allowed and predicting no change gives 0.44. That supports a large change's direction, and not its size. The other quantities are unchecked. No measured shift was compared for Ce. No measured shift was compared for V.", "limits": "There is no silicon channel, gate metal or fixed charge, and the layer was put at the interface by hand. The potentials have no explicit long-range electrostatics. PET-MAD's energies favour large dipoles more than r²SCAN's do, so it probably exaggerates differences between layers. The slab's free faces can set its gap. The melt's height is fixed by an assumed volume for each oxide, which the added thickness mostly repeats.", "note": "This is one small glass. Its step scatters from glass to glass by 0.6 to 1.2 V, depending on the layer, so only the mean of many is a prediction. A state's shares are as the DFT code divides it among the atoms, and another division would give other shares.", "zero_of_the_shifts": "The blank only adds HfO₂ to HfO₂, which should shift nothing, yet its vacuum step lies 0.26 ± 0.05 V from that of the stack with no layer, for an unknown cause. So the zero of these shifts is unsure by about that much, and those from the blank were mostly more negative than the measured ones.", "threshold_shift_of_all_cells_V": {"mean": -0.461, "standard_error": 0.061, "cells": 122, "mean_from_the_stack_with_no_layer": -0.198}, "r2SCAN": {"vacuum_step_hafnia_less_silica_eV": -0.351, "slab_gap_eV": 0.589, "highest_filled_state_shares": {"O": 0.95, "Si": 0.0, "Hf": 0.05, "V": 0.0, "Ce": 0.0}, "lowest_empty_state_shares": {"O": 0.03, "Si": 0.0, "Hf": 0.0, "V": 0.0, "Ce": 0.96}, "threshold_shift_V": -1.425, "largest_force_left_eV_per_angstrom": 0.105, "dopants": {"Ce": {"effective_coordination_number": 5.12, "oxygen_bond_angstrom": 2.236, "share_of_its_oxygens_on_Si": 0.56, "share_of_its_oxygens_on_Hf": 0.26}, "V": {"effective_coordination_number": 3.9, "oxygen_bond_angstrom": 1.747, "share_of_its_oxygens_on_Si": 0.0, "share_of_its_oxygens_on_Hf": 0.38}}, "Si_O_Si_bridges": 36, "oxygens_on_one_Si": 24, "O_O_bonds": 0}, "structure_from_the_learned_potentials": {"cell_angstrom": [10.5, 10.5, 30.0], "elements": "O O Si O Si Si Si O O O O Si O O O O O O O Si O Si O Si O Si Si O O Si O Si O O O O O Si O O Si O Si Si O O Si O O O O Si Si O O O Si O Si O O O O O O O O Si O Si Si O O O O O Hf O O Hf Hf Hf O O Hf O O O O O Hf O O Hf Hf Hf Hf O O O O O Hf O Hf O O O Hf O O O O O O O Hf Hf Hf Hf Hf O Hf Hf O O O O O O Hf O O Hf O O O Hf O O Hf O O O O O O V O O O Ce Ce Ce O O O V Ce O O Ce O Ce O O O O O", "tags": "1010111001001001011010101001001001000011101110100000010011100111011000101121211111112112222112121211112112212112222211111121211111112111122111111111111111111111111111111", "positions_angstrom": [[3.47, 1.295, 10.007], [4.858, 1.587, 7.646], [4.871, 6.731, 9.578], [4.294, 5.002, 6.724], [2.028, 3.755, 13.065], [2.523, 1.359, 11.33], [7.902, 10.077, 16.494], [9.667, 4.363, 6.129], [8.791, 8.791, 8.272], [9.246, 1.224, 12.293], [9.619, 6.216, 7.792], [8.195, 3.984, 6.75], [3.684, 5.874, 10.323], [8.882, 0.385, 5.177], [7.023, 5.058, 6.393], [3.142, 3.453, 14.216], [2.601, 3.229, 5.913], [10.327, 10.154, 14.271], [9.73, 2.473, 10.08], [2.325, 1.642, 6.014], [9.281, 9.321, 16.207], [7.65, 1.052, 6.023], [2.43, 9.444, 14.519], [9.894, 7.629, 8.528], [8.996, 3.548, 15.899], [5.708, 5.776, 6.981], [1.197, 8.036, 6.253], [10.46, 7.395, 10.034], [0.794, 8.129, 7.85], [0.125, 5.529, 6.698], [5.667, 7.691, 10.588], [8.999, 10.402, 8.278], [2.305, 1.253, 7.617], [7.517, 0.531, 15.203], [0.942, 1.291, 5.271], [7.701, 0.554, 7.575], [5.988, 5.991, 8.569], [3.509, 1.893, 8.523], [6.436, 10.436, 12.855], [6.785, 4.957, 15.808], [6.149, 0.763, 14.213], [0.524, 9.231, 5.4], [7.73, 4.003, 16.789], [6.258, 2.682, 18.864], [4.759, 0.089, 14.723], [8.339, 3.732, 8.346], [3.699, 9.971, 13.661], [3.242, 3.494, 8.533], [4.696, 9.592, 7.089], [5.389, 7.23, 6.32], [7.774, 2.646, 5.97], [4.857, 0.524, 6.388], [4.173, 8.086, 6.997], [7.764, 4.211, 10.814], [3.883, 7.493, 8.491], [3.593, 0.827, 5.404], [8.995, 3.867, 9.827], [3.116, 4.809, 20.141], [7.43, 4.822, 12.298], [1.544, 5.079, 7.358], [6.196, 0.616, 5.49], [1.824, 5.35, 12.693], [5.31, 3.94, 19.04], [4.217, 8.533, 13.062], [0.556, 6.672, 5.632], [9.229, 0.074, 9.86], [3.236, 0.537, 12.519], [10.387, 0.167, 5.757], [2.803, 8.039, 6.136], [2.924, 4.26, 7.128], [9.954, 1.109, 10.861], [10.269, 0.291, 7.368], [4.923, 2.802, 21.58], [8.405, 1.14, 21.972], [5.971, 4.558, 22.999], [1.134, 4.863, 15.752], [1.696, 6.304, 23.976], [3.947, 4.069, 16.562], [0.478, 1.68, 15.918], [1.54, 6.284, 20.248], [5.134, 4.169, 14.642], [3.495, 0.819, 18.305], [6.943, 2.731, 17.378], [8.36, 8.174, 21.998], [9.381, 1.056, 23.754], [2.981, 1.151, 20.243], [10.063, 6.199, 19.238], [5.969, 1.058, 23.006], [8.167, 2.806, 24.1], [3.026, 8.056, 23.937], [6.859, 6.31, 22.381], [7.882, 7.63, 14.808], [9.754, 9.714, 19.704], [1.696, 9.802, 23.979], [3.903, 8.052, 22.03], [6.86, 2.807, 22.381], [2.104, 3.048, 16.257], [8.165, 6.3, 24.096], [7.355, 2.687, 20.096], [0.419, 7.898, 20.925], [2.156, 2.854, 18.278], [7.787, 6.18, 20.589], [9.383, 4.556, 23.741], [1.703, 10.328, 18.379], [1.384, 2.747, 20.184], [3.022, 1.054, 23.927], [10.445, 2.798, 23.037], [4.29, 6.089, 14.614], [6.86, 9.808, 22.384], [4.947, 6.332, 21.516], [2.461, 6.267, 22.143], [8.165, 9.802, 24.106], [10.444, 6.303, 23.04], [10.443, 9.802, 23.049], [5.969, 8.058, 23.008], [0.656, 4.551, 24.813], [3.964, 4.571, 22.06], [3.948, 1.062, 22.091], [6.271, 9.667, 18.678], [9.018, 4.559, 19.94], [4.047, 5.198, 18.215], [2.935, 1.159, 16.398], [9.381, 8.056, 23.749], [9.024, 7.823, 20.066], [3.024, 4.558, 23.925], [9.831, 2.75, 19.296], [7.917, 0.322, 17.943], [2.397, 9.838, 22.105], [1.609, 7.595, 16.072], [9.545, 6.466, 16.551], [7.191, 6.952, 16.884], [4.878, 9.801, 21.532], [0.656, 1.056, 24.823], [8.968, 1.005, 20.0], [7.6, 7.955, 18.594], [5.496, 1.248, 18.832], [0.5, 4.507, 20.726], [1.695, 2.803, 23.974], [0.655, 8.05, 24.821], [7.256, 10.027, 20.396], [1.306, 9.646, 20.298], [8.0, 4.998, 18.048], [8.445, 4.258, 21.953], [2.425, 2.865, 22.071], [5.977, 2.355, 14.341], [4.365, 9.556, 18.33], [7.666, 6.424, 12.26], [9.334, 8.599, 14.194], [10.326, 4.798, 10.004], [0.035, 7.39, 13.889], [5.927, 4.599, 12.859], [1.11, 10.066, 16.262], [9.506, 1.81, 14.26], [9.889, 5.272, 14.615], [0.604, 3.242, 13.648], [8.673, 8.946, 12.72], [2.821, 8.033, 20.255], [0.632, 6.835, 17.296], [6.542, 8.208, 12.488], [0.44, 1.049, 20.755], [5.372, 6.535, 17.58], [2.674, 7.095, 14.163], [0.394, 8.238, 18.091], [1.526, 5.913, 10.339], [6.624, 9.058, 16.649], [1.046, 0.779, 11.018], [8.544, 4.15, 13.301], [2.024, 6.02, 18.212], [2.39, 2.948, 11.699]]}, "structure_after_r2SCAN": {"cell_angstrom": [10.5, 10.5, 30.0], "elements": "O O Si O Si Si Si O O O O Si O O O O O O O Si O Si O Si O Si Si O O Si O Si O O O O O Si O O Si O Si Si O O Si O O O O Si Si O O O Si O Si O O O O O O O O Si O Si Si O O O O O Hf O O Hf Hf Hf O O Hf O O O O O Hf O O Hf Hf Hf Hf O O O O O Hf O Hf O O O Hf O O O O O O O Hf Hf Hf Hf Hf O Hf Hf O O O O O O Hf O O Hf O O O Hf O O Hf O O O O O O V O O O Ce Ce Ce O O O V Ce O O Ce O Ce O O O O O", "tags": "1010111001001001011010101001001001000011101110100000010011100111011000101121211111112112222112121211112112212112222211111121211111112111122111111111111111111111111111111", "positions_angstrom": [[3.489, 1.266, 9.992], [4.858, 1.587, 7.646], [4.856, 6.711, 9.568], [4.294, 5.002, 6.724], [2.011, 3.726, 13.014], [2.531, 1.322, 11.303], [7.88, 10.011, 16.412], [9.667, 4.363, 6.129], [8.791, 8.791, 8.272], [9.257, 1.297, 12.229], [9.619, 6.216, 7.792], [8.195, 3.984, 6.75], [3.657, 5.844, 10.292], [8.882, 0.385, 5.177], [7.023, 5.058, 6.393], [3.15, 3.436, 14.134], [2.601, 3.229, 5.913], [10.334, 10.172, 14.195], [9.87, 2.46, 9.968], [2.325, 1.642, 6.014], [9.266, 9.278, 16.085], [7.65, 1.052, 6.023], [2.423, 9.411, 14.464], [9.894, 7.629, 8.528], [9.015, 3.545, 15.857], [5.708, 5.776, 6.981], [1.197, 8.036, 6.253], [10.472, 7.404, 10.036], [0.794, 8.129, 7.85], [0.125, 5.529, 6.698], [5.625, 7.66, 10.598], [8.999, 10.402, 8.278], [2.305, 1.253, 7.617], [7.506, 0.484, 15.128], [0.942, 1.291, 5.271], [7.701, 0.554, 7.575], [5.988, 5.991, 8.569], [3.509, 1.893, 8.523], [6.436, 10.393, 12.799], [6.784, 4.926, 15.73], [6.148, 0.735, 14.144], [0.524, 9.231, 5.4], [7.731, 3.987, 16.725], [6.25, 2.644, 18.782], [4.769, 0.06, 14.679], [8.339, 3.732, 8.346], [3.706, 9.936, 13.626], [3.242, 3.494, 8.533], [4.696, 9.592, 7.089], [5.389, 7.23, 6.32], [7.774, 2.646, 5.97], [4.857, 0.524, 6.388], [4.173, 8.086, 6.997], [7.77, 4.033, 10.827], [3.883, 7.493, 8.491], [3.593, 0.827, 5.404], [9.006, 3.804, 9.82], [3.061, 4.749, 20.082], [7.44, 4.763, 12.258], [1.544, 5.079, 7.358], [6.196, 0.616, 5.49], [1.798, 5.319, 12.626], [5.293, 3.893, 18.965], [4.224, 8.496, 13.043], [0.556, 6.672, 5.632], [9.218, 0.083, 9.855], [3.251, 0.512, 12.493], [10.387, 0.167, 5.757], [2.803, 8.039, 6.136], [2.924, 4.26, 7.128], [9.992, 1.111, 10.823], [10.269, 0.291, 7.368], [4.884, 2.769, 21.503], [8.352, 1.103, 21.906], [5.916, 4.525, 22.936], [1.162, 4.841, 15.657], [1.641, 6.271, 23.913], [3.946, 4.029, 16.491], [0.464, 1.653, 15.875], [1.502, 6.258, 20.204], [5.128, 4.135, 14.594], [3.483, 0.778, 18.25], [6.94, 2.711, 17.297], [8.294, 8.148, 21.941], [9.326, 1.022, 23.691], [2.955, 1.136, 20.165], [10.042, 6.182, 19.152], [5.914, 1.024, 22.944], [8.112, 2.772, 24.038], [2.971, 8.023, 23.874], [6.804, 6.277, 22.318], [7.923, 7.614, 14.652], [9.725, 9.688, 19.64], [1.642, 9.768, 23.917], [3.857, 8.02, 21.981], [6.805, 2.773, 22.318], [2.108, 2.998, 16.2], [8.11, 6.267, 24.033], [7.34, 2.64, 20.009], [0.362, 7.863, 20.879], [2.139, 2.863, 18.197], [7.767, 6.15, 20.53], [9.328, 4.523, 23.678], [1.677, 10.307, 18.314], [1.361, 2.732, 20.129], [2.967, 1.02, 23.864], [10.39, 2.764, 22.975], [4.305, 6.068, 14.555], [6.805, 9.774, 22.321], [4.904, 6.3, 21.435], [2.425, 6.238, 22.082], [8.11, 9.768, 24.044], [10.389, 6.27, 22.977], [10.388, 9.768, 22.986], [5.914, 8.024, 22.945], [0.602, 4.518, 24.751], [3.92, 4.534, 22.013], [3.904, 1.031, 22.039], [6.252, 9.639, 18.611], [9.004, 4.533, 19.893], [4.0, 5.125, 18.181], [2.923, 1.122, 16.326], [9.327, 8.023, 23.687], [8.976, 7.807, 20.025], [2.969, 4.524, 23.863], [9.825, 2.731, 19.23], [7.896, 0.269, 17.845], [2.357, 9.807, 22.042], [1.603, 7.555, 16.026], [9.543, 6.439, 16.469], [7.122, 6.882, 16.868], [4.834, 9.767, 21.457], [0.601, 1.023, 24.76], [8.96, 0.983, 19.952], [7.56, 7.91, 18.534], [5.482, 1.216, 18.733], [0.453, 4.485, 20.692], [1.64, 2.77, 23.911], [0.6, 8.017, 24.758], [7.224, 9.982, 20.324], [1.263, 9.606, 20.25], [7.968, 4.998, 17.976], [8.386, 4.217, 21.885], [2.387, 2.829, 22.012], [5.997, 2.328, 14.259], [4.347, 9.527, 18.228], [7.711, 6.357, 12.114], [9.361, 8.594, 14.082], [10.268, 4.82, 10.058], [0.082, 7.393, 13.801], [5.931, 4.599, 12.815], [1.084, 10.037, 16.218], [9.478, 1.798, 14.242], [9.919, 5.273, 14.561], [0.592, 3.218, 13.602], [8.716, 8.938, 12.6], [2.767, 8.004, 20.185], [0.594, 6.812, 17.281], [6.588, 8.157, 12.462], [0.416, 1.028, 20.702], [5.326, 6.474, 17.548], [2.68, 7.097, 14.168], [0.365, 8.231, 18.032], [1.483, 5.906, 10.353], [6.612, 8.982, 16.549], [1.065, 0.708, 10.993], [8.537, 4.134, 13.302], [1.988, 5.992, 18.145], [2.363, 2.911, 11.65]]}, "run_times": ["melt and quench of 2 cells with the learned potential PET-MAD, 64 runs (169 atoms): 2,076 to 7,426 s each on 4 vCPUs (AMD EPYC, Intel Xeon).", "r²SCAN relaxation, 126 runs (169 atoms): 527 to 4,284 s each on 16 vCPUs (AMD EPYC, Intel Xeon).", "HSE06 single point, 4 runs (169 atoms): 1,064 to 1,341 s each on 16 vCPUs (AMD EPYC, Intel Xeon).", "r²SCAN relaxation, with no result as it passed its time limit: 21,604 s on 16 vCPUs (Intel Xeon)."]}